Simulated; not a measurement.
{"formula": "CuSiF6·4H2O", "space_group": "P2_1/c", "property": "band gap", "method": {"name": "HSE06, without phonons or spin–orbit coupling", "program": "dft", "known_error": "In our tests on nine magnetic oxides of copper, HSE06's gap was always wider than the measured one, by 1.4 eV on average."}, "notes": ["The least direct gap is taken within one spin.", "Excitations within a partly filled d shell can absorb light far below this gap.", "Coordinates of k are in the reciprocal axes of the conventional cell.", "The remaining notes are on the crystal's structure and ground state.", "r²SCAN+rVV10 can choose the wrong magnetic order, or give one to a crystal that really has none."], "caution": "The crystal's structure or ground state is in some doubt; see the notes after the results.", "structure": {"cell": {"a": 5.157, "b": 9.436, "c": 7.16, "beta": 105.68}, "sites": [["Cu", "2a", 0, 0, 0], ["H", "4e", 0.219, 0.1432, 0.7854], ["H", "4e", 0.2168, 0.2329, 0.9666], ["H", "4e", 0.2433, 0.7227, 0.4554], ["H", "4e", 0.2457, 0.6224, 0.2827], ["Si", "2d", 0.5, 0, 0.5], ["O", "4e", 0.1104, 0.1644, 0.8749], ["O", "4e", 0.2577, 0.6233, 0.4213], ["F", "4e", 0.2462, 0.6028, 0.0374], ["F", "4e", 0.2971, 0.0614, 0.2929], ["F", "4e", 0.4025, 0.1369, 0.6223]], "relaxed_in": "r²SCAN+rVV10", "starting_structure": "a measured one, of the deuterated compound, from the Crystallography Open Database"}, "values": {"band_gap_eV": 5.17, "gap_type": "between opposite spins", "valence_top_at": "zone-boundary point k = (0.5, 0, 0)", "conduction_bottom_at": "zone-boundary point k = (0.5, 0.5, −0.5)", "least_direct_gap_eV": 5.32, "least_direct_gap_at": "Γ", "sizes_of_the_largest_moments_within_atomic_spheres_μB": {"Cu": 0.8}}, "ground_state": {"method": "r²SCAN+rVV10", "program": "dft", "energy_above_hull_meV_per_atom": 0, "band_gap_eV": 1.98, "magnetic_order": "ferromagnetic", "kind_of_order_is_decided_in_this_method": false}, "notes_on_the_results": {"notes": ["The valence top is in the majority spin, and the conduction bottom in the other.", "The remaining notes are on the crystal's structure and ground state.", "Its volume ends 5% smaller than in the measured structure from which it began. The calculation leaves out thermal and zero-point expansion.", "The magnetic order is undecided, since the lowest states are too close to rank with confidence."]}, "run_times": {"this_property": ["HSE06 single point with band energies (40 atoms, 24 k-points, bands at 5 k-points, spin-polarised): 59 s on 16 vCPUs (AMD EPYC)."]}}